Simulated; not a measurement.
{"formula": "TaO(AsO4)", "space_group": "P4/n", "property": "band gap under pressure", "method": {"name": "r²SCAN, from cells of slightly less and more volume with the shape and atoms relaxed, at 0 K", "program": "dft", "known_error": "In our tests of r²SCAN on nine mostly stiff crystals without moments, the gap's dE/d ln V was on average 1.0 eV from the measured one and its dE/dP 7 meV per GPa, though a soft crystal's error per GPa can be many times that."}, "notes": ["The slopes leave out spin–orbit coupling, which can change them.", "The remaining notes are on the crystal's structure and ground state.", "In a wide-gap oxide of Ti, V, Nb, Ta, Mo or W, the gap in r²SCAN is typically 0 to 15% below the measured edge of absorption, by our tests."], "caution": "Some of these results are doubtful; see the notes after them.", "structure": {"origin_choice": 2, "cell": {"a": 6.61, "c": 3.969}, "sites": [["Ta", "2c", 0.25, 0.25, 0.2747], ["As", "2a", 0.25, 0.75, 0], ["O", "2c", 0.25, 0.25, 0.7348], ["O", "8g", 0.0458, 0.7004, 0.7638]], "relaxed_in": "r²SCAN", "starting_structure": "a calculated one from the Open Quantum Materials Database"}, "values": {"gap_slope_with_pressure_meV_per_GPa": null, "gap_slope_with_log_volume_eV": null, "least_direct_gap_slope_with_log_volume_eV": null, "hydrostatic_bulk_modulus_GPa": 75.3}, "ground_state": {"method": "r²SCAN", "program": "dft", "energy_above_hull_meV_per_atom": 15, "band_gap_eV": 4.16, "band_gap_with_spin_orbit_eV": 4.13, "magnetic_order": "none"}, "notes_on_the_results": {"notes": ["With 2% less and more volume (steps of 0.02 in ln V), and the shape and atoms relaxed, the pressure changes by +1.58 and −1.43 GPa, which is a bulk modulus of 75.3 GPa. Each 1% of volume changes a by 0.38% and c by 0.25%.", "The r²SCAN gap changes by −48 meV when squeezed and by +64 meV when stretched. Those make no single slope. The squeezed side alone gives a dE/d ln V of 2.39 eV and the stretched side 3.21, and neither counts as a result.", "The least direct gap changes by −47 meV when squeezed and by +63 meV when stretched. Those make no single slope. The squeezed side alone gives a dE/d ln V of 2.34 eV and the stretched side 3.15, and neither counts as a result.", "The remaining notes are on the crystal's structure and ground state.", "The crystal lies 15 meV per atom above another structure of this formula, one from our own calculations in space group Cmc2_1."]}, "run_times": {"this_property": ["r²SCAN relaxation in a fixed cell, 7 runs (14 atoms, 216 k-points): from 7 s (3 steps) to 14 s (6 steps) on 16 vCPUs (AMD EPYC), summing to 78 s.", "r²SCAN single point with band energies, 3 runs (14 atoms, 48 k-points): from 13 s (bands at 29 k-points) to 17 s (bands at 41 k-points) on 4 vCPUs (AMD EPYC), summing to 45 s.", "Together these used 24 vCPU-minutes."]}}